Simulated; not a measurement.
{"formula": "LaCr2Al20", "space_group": "Fd-3m", "property": "surface energy and work function", "of": {"face": "(1 1 0)", "termination": "half a plane of CrAl, with 2 Al at 0.20 Å beneath it as cut"}, "method": {"name": "r²SCAN on a slab", "program": "dft", "known_error": "In our r²SCAN tests on four faces of Fe and Ni, work functions were 0.25 to 1.0 eV too low, and Fe's mean surface energy matched measurement; other magnets' are untested."}, "notes": ["The slab was started in the crystal's magnetic order, and no other was tried at the face.", "The surface stress is rough: in our test on one face of a metal, it went from 0.8 to 1.9 N/m with the mesh and the thickness.", "The moments are sizes, for each element's outermost atoms, however deep those lie. Each is within a sphere whose radius is about 0.4 of its atom's shortest bond, so a change in that bond at the face changes the value by that alone.", "The cut leaves half of one plane on each side, and a face that ends in a whole plane can have very different values.", "The slab is bare and stoichiometric. A learned potential (PET-OMat) chose its cut and starting positions, from which r²SCAN relaxed it. A reconstruction may have been missed, and no other thickness was tried.", "The remaining notes are on the crystal's structure and ground state.", "r²SCAN puts the magnetic metals Cr, Fe and Co too low in energy beside many of their compounds, so one that has been made can seem unstable, most of all where that element is among its competing phases.", "r²SCAN can give a metal moments that are too large, or that the real one lacks, and can choose the wrong order."], "structure": {"origin_choice": 2, "cell": {"a": 14.443}, "sites": [["La", "8a", 0.125, 0.125, 0.125], ["Cr", "16d", 0.5, 0.5, 0.5], ["Al", "16c", 0, 0, 0], ["Al", "48f", 0.4894, 0.125, 0.125], ["Al", "96g", 0.0579, 0.0579, 0.3277]], "relaxed_in": "r²SCAN", "starting_structure": "a measured one from the Crystallography Open Database", "slab": {"atoms": 92, "thickness_A": 10.2, "surface_cell": {"a": 10.21, "b": 14.44, "gamma": 90.0}}}, "values": {"surface_energy_J_per_m2": 1.19, "work_function_eV": 4.27, "tensile_surface_stress_averaged_over_directions_N_per_m": 1.7, "outer_atoms_move_out_from_slab_middle_A": {"Al": -0.28, "Cr": 0.01}, "moment_within_spheres_of_topmost_atoms_μB": {"Cr": 3.4}, "their_moment_within_spheres_in_the_crystal_μB": {"Cr": 1.76}}, "ground_state": {"method": "r²SCAN", "program": "dft", "energy_above_hull_meV_per_atom": 4, "magnetic_order": "ferromagnetic"}, "notes_on_the_results": {"notes": ["The cut breaks 38.0 Al–Al (2.71 to 3.11 Å), 8.1 Cr–Al (2.56 to 2.76 Å) and 6.8 La–Al (3.13 to 3.23 Å) bonds per nm², for the two new faces together.", "Another cut of this face gives 1.19 J/m², as the mean of its two sides."]}, "run_times": {"this_property": ["The learned potential PET-OMat, first guess at the structure, which DFT may not use (46 atoms): 13 s on 4 vCPUs (AMD EPYC).", "The learned potential PET-OMat, screening and relaxations of candidate slabs, 4 runs: from 52 s (at most 96 atoms, 1 face) to 4.7 min (at most 200 atoms, 4 faces) on 16 vCPUs (Intel Xeon), summing to 7.9 min.", "r²SCAN relaxation in a fixed cell, 6 runs (92 atoms, spin-polarised, cell with vacuum): from 1.8 min (16 k-points, 5 steps) to 6.1 min (16 k-points, 8 steps) on 16 vCPUs, summing to 22 min.", "r²SCAN single point, 9 runs (spin-polarised): from 1.9 min (92 atoms, 36 k-points, cell with vacuum) to 5.3 min (92 atoms, 24 k-points, cell with vacuum) on 16 vCPUs (AMD EPYC), summing to 27 min.", "Together these used 15 vCPU-hours.", "These runs were for 6 cuts of its faces together."]}}